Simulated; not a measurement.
{"material": "amorphous Al₆₁Nb₃₉ oxide", "family": "amorphous high-κ oxides", "design": {"base": "Al", "second": "Nb", "second_percent": 39, "third": null, "third_percent": 0, "fourth": null, "fourth_percent": 0, "nitrogen": 0}, "nominal_atomic_percent": {"Al": 21.11, "Nb": 13.49, "O": 65.4}, "method": "The learned potential PET-MAD-S 1.6 cooled 6 melts of about 99 atoms (starting temperature 3200 to 3800 K) at 71 to 84 K/ps, with its pressure corrected to DFT's, to 45% of their starting temperature, and then to 300 K in a few ps. r²SCAN+rVV10 then relaxed each glass's atoms and volume at 0 K. Springs kept the hot anions from pairing. So fast a quench leaves more disorder than a real glass has, and the composition may really crystallise or unmix. VASP then calculated the cells in r²SCAN+rVV10 at one k-point, without spin. A cell counts as relaxed if no force is over 0.15 eV/Å. A learned potential proposes how the ions follow a strain or a field, and directions in which it slides are pinned. That can leave one cell's modulus a fifth too high. The moduli are Voigt's averages, an upper bound. Neighbours are counted within 1.32 times the cation's usual distance to its three nearest anions, and their means are over the cations. The mean bond length averages each kind of bond's median. The formation energy is from the elements' crystals and molecules, whose runs had their own cutoff and k-meshes, with no correction. The electrons' responses are plain r²SCAN's. The spectrum is of independent electrons on a finer mesh, with the empty bands raised by HSE06's shift. Tauc's line is fitted where α is 30,000 to 200,000 per cm, and no gap is given where it ends well below the cells' lowest transitions. The index is at 633 nm, from ε∞ in a finite field, with that spectrum's dispersion.", "check_against_measurements": {"summary": "Against measurements on dense films and bulk glasses of oxides and oxynitrides, this method's mean error, and its root-mean-square error in a change, were: density 1% low and 5% (45 cases); Young's modulus 18% low and 21% (29 cases); index 1% high and 3% (34 cases); dielectric constant κ 3% low and 37% (76 cases); Tauc gap 13% low and 23% (31 cases, and 1 with no value). Over amorphous materials of all sorts, they were 1% high and 2% for 50 bond lengths, and 1% high and 13% for 53 coordination numbers. No formation energy or thermal conductivity was compared.", "properties": {"density": {"bar": "met", "least_change_taken_as_resolved": "12%"}, "Young's modulus": {"bar": "missed, with an error in a change of 21% (23% among films), against a bar of 11% and 64% for predicting no change", "least_change_taken_as_resolved": "26%"}, "refractive index": {"bar": "missed, with an error in a change of 4.1% among films, against a bar of 3.5% and 19% for predicting no change", "least_change_taken_as_resolved": "7%"}, "dielectric constant κ": {"bar": "missed, with an error in a change of 37% (45% among films), against a bar of 15% and 90% for predicting no change", "least_change_taken_as_resolved": "57%"}, "Tauc gap": {"bar": "missed, with an error in a change of 23%, against a bar of 9% and 39% for predicting no change", "least_change_taken_as_resolved": "26%"}, "mean bond length": {"bar": "missed, with an error in a change of 2.7% among films, against a bar of 2% and 22% for predicting no change", "least_change_taken_as_resolved": "4%"}, "mean coordination number": {"bar": "missed, with an error in a change of 13% (15% among films), against a bar of 10% and 69% for predicting no change", "least_change_taken_as_resolved": "17%"}}}, "density_g_per_cm3": {"mean": 3.935, "standard_error": 0.037, "cells": 6}, "youngs_modulus_gpa": {"mean": 125.379, "standard_error": 4.199, "cells": 6}, "refractive_index": {"mean": 1.932, "standard_error": 0.01, "cells": 4}, "static_dielectric_constant": {"mean": 13.415, "standard_error": 0.469, "cells": 4}, "tauc_gap_ev": {"mean": 4.261, "standard_error": 0.031, "cells": 4}, "mean_coordination": {"mean": 5.078, "standard_error": 0.055, "cells": 6}, "mean_bond_length_angstrom": {"mean": 1.888, "standard_error": 0.005, "cells": 6}, "formation_energy_ev_per_atom": {"mean": -3.048, "standard_error": 0.007, "cells": 6}, "reuss_lower_bound_on_youngs_modulus_gpa": 117.742, "neighbours": {"Al": {"O": {"number": 4.659, "median_distance_angstrom": 1.81}}, "Nb": {"O": {"number": 5.738, "median_distance_angstrom": 1.988}}, "O": {"Al": {"number": 1.509, "median_distance_angstrom": 1.81}, "Nb": {"number": 1.18, "median_distance_angstrom": 1.988}}}, "spectrum": {"note": "Near and below the gap it includes the defect states that so fast a quench leaves.", "photon_energy_ev": [3.3, 3.8, 4.3, 4.8, 5.3, 5.8, 6.3, 6.8, 7.3], "epsilon_2": [0.003, 0.023, 0.05, 0.382, 1.17, 2.49, 3.258, 3.708, 3.542]}, "notes_on_the_results": {"remarks": ["HSE06's highest filled and lowest empty levels at Γ, which may be a defect's, lie 4.51, 3.79, 3.89, 3.18 eV apart in the cells. It puts the six levels on each side of the gap 1.14 eV further apart, on average, than r²SCAN does.", "Tauc's line is fitted to the cells' mean r²SCAN spectrum of independent electrons, raised by that much, where α is 30,000 to 200,000 cm⁻¹. α first reaches 10,000 cm⁻¹ at 4.45 eV and 100,000 cm⁻¹ at 5.20 eV.", "The cells' own indices are 1.932, 1.953, 1.939, 1.904, and those cells' mean density is 3.927 g/cm³."]}, "run_times": ["melt and quench on the learned potential PET-MAD-S 1.6 (with VASP's single points, to correct its pressure), 6 runs (98 to 104 atoms): 7,409 to 9,032 s each on 4 vCPUs (AMD EPYC).", "r²SCAN+rVV10 relaxation in VASP, 6 runs (98 to 104 atoms): 248 to 656 s each on 16 vCPUs (AMD EPYC, Intel Xeon).", "r²SCAN response to a field in VASP, 4 runs (98 to 99 atoms): 1,070 to 2,228 s each on 16 vCPUs (AMD EPYC, Intel Xeon).", "r²SCAN+rVV10 force constants in VASP, 4 runs (98 to 99 atoms): 491 to 949 s each on 16 vCPUs (AMD EPYC, Intel Xeon).", "r²SCAN+rVV10 elastic constants in VASP, 6 runs (98 to 104 atoms): 669 to 1,033 s each on 16 vCPUs (AMD EPYC, Intel Xeon).", "HSE06 levels in VASP, 4 runs (98 to 99 atoms): 130 to 187 s each on 16 vCPUs (AMD EPYC, Intel Xeon).", "r²SCAN optical spectrum in VASP, 4 runs (98 to 99 atoms): 419 to 982 s each on 16 vCPUs (AMD EPYC, Intel Xeon)."]}